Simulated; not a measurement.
{"formula": "Y2InS", "space_group": "R-3m", "property": "Bader charges", "method": {"name": "r²SCAN+rVV10, with Bader's analysis of the density", "program": "our DFT code", "known_error": "In our tests on over 100 crystals, our DFT code's and VASP's mean charges of an element differed by 0.01 e in the median, and by about 0.3 e at most, in perchlorates, where our DFT code's match a calculation with all the electrons."}, "notes": ["A Bader charge is not an oxidation state: in a salt it's usually smaller, and in an alloy it also counts how the atoms share the space.", "Our own script averages the atoms' charges, and gives any maximum of the density on a bond between two like atoms of a non-metal or metalloid to those atoms.", "Electrons between the atoms, as in an electride, count as an atom's unless the density has a maximum there."], "values": {"mean_charges_e": {"Y": 1.6, "In": -1.51, "S": -1.7}, "mean_basin_volumes_Å3": {"Y": 17.0, "In": 38.7, "S": 26.4}}, "structure": {"cell": {"a": 3.833, "c": 23.349}, "sites": [["Y", "6c", 0, 0, 0.2358], ["In", "3a", 0, 0, 0], ["S", "3b", 0, 0, 0.5]], "relaxed_in": "r²SCAN+rVV10", "starting_structure": "a calculated one from the Alexandria database"}, "ground_state": {"method": "r²SCAN+rVV10", "program": "our DFT code", "energy_above_hull_meV_per_atom": 33, "magnetic_order": "none"}, "run_times": {"this_property": ["Our DFT code, r²SCAN+rVV10 single point with Bader charges (4 atoms, 2,700 k-points): 27 s on 4 vCPUs (AMD EPYC)."]}}